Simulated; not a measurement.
{"formula": "LiScS2", "space_group": "R-3m", "property": "dielectric response", "method": {"name": "r²SCAN perturbation theory, at 0 K", "program": "dft"}, "notes": ["The indices and the reflectance, at normal incidence, hold well below the gap and above the vibrations, and the polarisability is by Clausius and Mossotti's relation. A single permittivity is a mean over directions, and the single index and the reflectance follow from the mean electronic permittivity. The principal indices are listed lowest first, and the birefringence is their spread.", "Tensors have x along a and y in the plane of a and b, and a Born tensor is that of the atom at its site's listed position, with a row for each direction of the field.", "The listed frequencies are harmonic, at Γ and transverse, with each degenerate set given once. Stability away from Γ wasn't calculated.", "The remaining notes are on the crystal's structure and ground state.", "The gap in r²SCAN is typically 20 to 30% too narrow, by our tests."], "caution": "Some of these results are doubtful; see the notes after them.", "structure": {"cell": {"a": 3.691, "c": 18.228}, "sites": [["Li", "3a", 0, 0, 0], ["Sc", "3b", 0, 0, 0.5], ["S", "6c", 0, 0, 0.2466]], "relaxed_in": "r²SCAN", "starting_structure": "a calculated one from the Materials Project"}, "values": {"static_permittivity": 19.1, "electronic_permittivity": 6.16, "ionic_permittivity": 13.0, "refractive_index": 2.48, "principal_refractive_indices": [2.251, 2.589, 2.589], "birefringence": 0.338, "reflectance_below_the_gap": 0.181, "electronic_polarisability_Å3_per_formula_unit": 10.8, "static_permittivity_tensor": [[21.2, 0, 0], [0, 21.2, 0], [0, 0, 15.1]], "electronic_permittivity_tensor": [[6.7, 0, 0], [0, 6.7, 0], [0, 0, 5.07]], "born_charges_e": [{"site": "Li", "mean": 1.39, "tensor": [[1.19, 0, 0], [0, 1.19, 0], [0, 0, 1.79]]}, {"site": "Sc", "mean": 3.53, "tensor": [[4.31, 0, 0], [0, 4.31, 0], [0, 0, 1.98]]}, {"site": "S", "mean": -2.46, "tensor": [[-2.75, 0, 0], [0, -2.75, 0], [0, 0, -1.89]]}], "infrared_active_frequencies_cm-1": [180, 228, 229, 372], "permittivity_that_each_adds": [0.28, 9.37, 3.31, 0.02], "other_optical_frequencies_cm-1": [219, 305], "highest_polar_longitudinal_frequency_cm-1": 404}, "ground_state": {"method": "r²SCAN", "program": "dft", "energy_above_hull_meV_per_atom": 0, "magnetic_order": "none"}, "notes_on_the_results": {"notes": ["The k-mesh may be coarse for the vibrations. It wasn't refined further, since a small error in their forces would change the static permittivity by under 4%.", "Of the 13.0 that the ions add to the mean permittivity, 9.37 comes from the vibration at 228 cm⁻¹ (kinetic energy 46% Sc and 45% S) and 3.31 from that at 229 cm⁻¹ (70% Li and 24% S). The lowest vibration that adds 0.1 or more is at 180 cm⁻¹ (84% Li and 16% Sc), and adds 0.28. The polar vibrations' mean frequency, weighted by what each adds and taken over inverse squares, is 227 cm⁻¹.", "The lowest optical vibration's kinetic energy is 84% Li and 16% Sc, and the highest one's 55% Sc, 24% Li and 21% S.", "The structure's symmetry forbids piezoelectricity."], "on_the_method": {"known_error": "In our tests against measurements, in r²SCAN, electronic permittivities over 5, in transition metals' compounds, were typically 16% too high (12 crystals), and static ones under 20 in those compounds were 13% off (10, mostly measured at room temperature)."}}, "run_times": {"this_property": ["r²SCAN DFPT Γ-point phonons, permittivity and Born charges with their ground state (4 atoms, 242 k-points, 512-point k-mesh for the density and further k-points of its own for the field's response): 33 s on 4 vCPUs (Intel Xeon)."]}}